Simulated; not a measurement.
{"formula": "CaGa2O4", "space_group": "P2_1/c", "property": "surface energy and band edges", "of": {"face": "(1 0 0)", "termination": "half a plane of Ca, with O at 0.22 Å beneath it as cut"}, "method": {"name": "r²SCAN on a slab, with HSE06 for the band edges that are marked so", "program": "dft", "known_error": "In our tests on ten faces, ionisation energies were on average 0.4 eV off in HSE06 and 0.8 in r²SCAN, and up to 1.1 and 1.7 too low (MgO), and seven faces' affinities 0.3 and 0.4 eV off on average, and up to 0.9 and 1.2; the surface energy is untested."}, "notes": ["The band edges are the crystal's own, and leave out the face's states in the gap.", "The cut leaves half of one plane on each side, and a face that ends in a whole plane can have very different values.", "The cut breaks 12.9 Ca–O (2.33 to 2.96 Å) and 4.3 Ga–O (1.85 Å) bonds per nm², besides 4.3 Ca–O (3.04 Å) contacts, for the two new faces together.", "The slab is bare and stoichiometric. A learned potential (PET-OMat) chose its cut and starting positions, from which r²SCAN relaxed it, with its middle held. A reconstruction may have been missed.", "The remaining notes are on the crystal's structure and ground state.", "The gap in r²SCAN is typically 20 to 30% too narrow, by our tests."], "caution": "Some of these results are doubtful; see the notes after them.", "structure": {"cell": {"a": 7.967, "b": 8.807, "c": 10.588, "beta": 94.86}, "sites": [["Ca", "4e", -0.0009, 0.2127, 0.1297], ["Ca", "4e", 0.4615, 0.236, 0.1468], ["Ga", "4e", 0.1749, 0.554, 0.1392], ["Ga", "4e", 0.2356, 0.059, 0.3698], ["Ga", "4e", 0.2898, 0.6096, 0.6177], ["Ga", "4e", 0.3011, 0.0951, 0.8907], ["O", "4e", 0.029, 0.5285, 0.825], ["O", "4e", 0.1362, 0.7426, 0.0702], ["O", "4e", 0.2085, 0.0703, 0.044], ["O", "4e", 0.2317, 0.2454, 0.2856], ["O", "4e", 0.2753, 0.0848, 0.5411], ["O", "4e", 0.2752, 0.587, 0.303], ["O", "4e", 0.3723, 0.5633, 0.7819], ["O", "4e", 0.4871, 0.6639, 0.5525]], "relaxed_in": "r²SCAN", "starting_structure": "a measured one from the Crystallography Open Database", "slab": {"atoms": 168, "thickness_A": 23.8, "surface_cell": {"a": 8.81, "b": 10.59, "gamma": 90.0}}}, "values": {"surface_energy_J_per_m2": 1.23, "ionisation_energy_eV": 6.25, "electron_affinity_eV": 2.46, "ionisation_energy_hse06_eV": 7.02, "electron_affinity_hse06_eV": 2.13, "gap_at_face_eV": 3.27, "filled_surface_states_above_valence_top_eV": 0.51, "tensile_surface_stress_averaged_over_directions_N_per_m": -0.8, "outer_atoms_move_out_from_slab_middle_A": {"Ca": -0.55}}, "ground_state": {"method": "r²SCAN", "program": "dft", "energy_above_hull_meV_per_atom": 1, "magnetic_order": "none"}, "notes_on_the_results": {"notes": ["Relaxing forms new Ga–O bonds of 1.93 Å in place of severed ones.", "It moves O atoms by up to 1.3 Å, so the values are of a face that has rearranged, and may no longer end as it was cut.", "The surface stress isn't converged with thickness: a thinner slab gives -0.6 N/m.", "Another cut of this face gives 1.0 J/m²."]}, "run_times": {"this_property": ["The learned potential PET-OMat, first guess at the structure, which DFT may not use (56 atoms): 16 s on 4 vCPUs (AMD EPYC).", "The learned potential PET-OMat, screening and relaxations of candidate slabs, 4 runs: from 2.5 min (at most 128 atoms, 1 face) to 17 min (at most 200 atoms, 5 faces) on 16 vCPUs, summing to 35 min.", "r²SCAN relaxation in a fixed cell, 10 runs (cell with vacuum): from 33 s (56 atoms, 6 k-points, 6 steps) to 5.3 min (168 atoms, 6 k-points, 9 steps) on 16 vCPUs, summing to 21 min.", "r²SCAN single point (112 atoms, 6 k-points, cell with vacuum): 4 s on one H100 GPU.", "r²SCAN single point, 2 runs (56 atoms): 49 s (24 k-points) and 74 s (4 k-points, cell with vacuum) on 4 vCPUs.", "r²SCAN single point, 15 runs: from 13 s (56 atoms, 18 k-points) to 2.6 min (112 atoms, 9 k-points, cell with vacuum) on 16 vCPUs, summing to 17 min.", "r²SCAN single point with band energies, 6 runs: from 9 s (56 atoms, 12 k-points, bands at 1 k-point) to 6.0 min (168 atoms, 6 k-points, bands at 14 k-points, cell with vacuum) on 16 vCPUs (Intel Xeon), summing to 23 min.", "r²SCAN single point with band energies (56 atoms, 8 k-points, bands at 1 k-point): 27 s on 4 vCPUs (Intel Xeon).", "HSE06 single point (56 atoms, 8 k-points): 26 s on 32 vCPUs (AMD EPYC).", "HSE06 single point, 4 runs (4 k-points, cell with vacuum): from 81 s (56 atoms) to 5.7 min (112 atoms) on 16 vCPUs (Intel Xeon), summing to 14 min.", "Together these used 30 vCPU-hours and 4 s of an H100.", "These runs were for 5 cuts of its faces together."]}}